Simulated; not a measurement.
{"formula": "KRuO4", "space_group": "I4_1/a", "property": "phonon spectrum", "method": {"name": "harmonic phonons by finite displacements in r²SCAN", "program": "The DFT code for the forces and phonopy 4.13 for the interpolation, with our own scripts for the force constants and sums", "known_error": "In our tests of r²SCAN on magnetic insulators, mostly with a U, the highest optical frequency at Γ, without any longitudinal shift, was typically 1% from the measured one and at worst 35% (17 crystals), and the entropy, which lacks the spins' part, up to 22% too low (4)."}, "notes": ["The force constants are from frozen waves at 4 distinct wavevectors, on a superlattice that is at least 11 Å across. The softest waves were calculated again with more k-points.", "The sums over the modes are given whether or not the crystal survives to each temperature, and leave out anharmonicity, thermal expansion and the spins' part.", "An instability between the calculated wavevectors could be missed, as could a weak one to a uniform strain.", "The Debye temperature is that of a Debye spectrum with the same mean frequency, and can lie far from the usual one, which rests on the sound waves.", "The dispersion's lines are in the reciprocal axes of the conventional cell, and run from Γ up to the wave that doubles the primitive cell. A point with * is interpolated, which is least sure for the lowest branches, and can make a real mode imaginary. Without the LO–TO splitting, its longitudinal modes may be too low at ζ = 0, and any interpolated point is less sure.", "Wavevectors q are in the reciprocal axes of the conventional cell.", "The remaining notes are on the crystal's structure and ground state.", "r²SCAN can choose the wrong magnetic order, or give one to a crystal that really has none."], "caution": "Some of these results are doubtful; see the notes after them.", "structure": {"origin_choice": 2, "cell": {"a": 5.652, "c": 12.607}, "sites": [["K", "4a", 0, 0.25, 0.125], ["Ru", "4b", 0, 0.25, 0.625], ["O", "16f", 0.1227, 0.0248, 0.6991]], "relaxed_in": "r²SCAN", "starting_structure": "a measured one from the Crystallography Open Database"}, "values": {"has_imaginary_modes": false, "highest_frequency_cm-1": 924, "optical_frequencies_at_gamma_cm-1": [65, 73, 73, 88, 88, 106, 106, 111, 130, 135, 142, 142, 142, 158, 158, 200, 262, 263, 284, 291, 308, 308, 309, 336, 336, 807, 838, 862, 878, 878, 888, 888, 906], "frequencies_at_zone_boundary_cm-1": {"q = (0, 0, 1)": [44, 44, 56, 56, 70, 70, 89, 89, 106, 106, 108, 108, 130, 130, 139, 139, 159, 159, 244, 244, 271, 271, 299, 299, 307, 307, 339, 339, 821, 821, 874, 874, 884, 884, 893, 893], "q = (1/2, 0, 1/2)": [49, 53, 57, 65, 67, 73, 90, 96, 107, 114, 118, 119, 129, 133, 140, 141, 142, 156, 220, 254, 264, 274, 285, 297, 309, 327, 328, 339, 812, 843, 849, 850, 883, 884, 889, 924], "q = (1/2, 1/2, 0)": [54, 54, 56, 56, 67, 67, 89, 89, 101, 101, 109, 109, 135, 135, 149, 149, 156, 156, 235, 235, 269, 269, 286, 286, 325, 325, 329, 329, 824, 824, 845, 845, 894, 894, 901, 901]}, "dispersion_cm-1": {"(ζ, 0, 0)": {"ζ = 0": [0, 0, 0, 65, 73, 73, 88, 88, 106, 106, 111, 130, 135, 142, 142, 142, 158, 158, 200, 262, 263, 284, 291, 308, 308, 309, 336, 336, 807, 838, 862, 878, 878, 888, 888, 906], "ζ = 1/2*": [52, 53, 57, 65, 72, 73, 83, 96, 107, 112, 118, 126, 126, 134, 138, 141, 143, 155, 220, 254, 264, 274, 285, 298, 308, 327, 328, 339, 812, 843, 850, 850, 883, 884, 889, 924], "ζ = 1": [44, 44, 56, 56, 70, 70, 89, 89, 106, 106, 108, 108, 130, 130, 139, 139, 159, 159, 244, 244, 271, 271, 299, 299, 307, 307, 339, 339, 821, 821, 874, 874, 884, 884, 893, 893]}, "(ζ, ζ, 0)": {"ζ = 0": [0, 0, 0, 65, 73, 73, 88, 88, 106, 106, 111, 130, 135, 142, 142, 142, 158, 158, 200, 262, 263, 284, 291, 308, 308, 309, 336, 336, 807, 838, 862, 878, 878, 888, 888, 906], "ζ = 1/4*": [34, 40, 56, 65, 69, 75, 87, 93, 105, 106, 116, 123, 125, 140, 141, 146, 153, 154, 212, 259, 262, 278, 281, 301, 314, 319, 335, 335, 811, 840, 849, 857, 882, 887, 892, 919], "ζ = 1/2": [54, 54, 56, 56, 67, 67, 89, 89, 101, 101, 109, 109, 135, 135, 149, 149, 156, 156, 235, 235, 269, 269, 286, 286, 325, 325, 329, 329, 824, 824, 845, 845, 894, 894, 901, 901]}, "(0, 0, ζ)": {"ζ = 0": [0, 0, 0, 65, 73, 73, 88, 88, 106, 106, 111, 130, 135, 142, 142, 142, 158, 158, 200, 262, 263, 284, 291, 308, 308, 309, 336, 336, 807, 838, 862, 878, 878, 888, 888, 906], "ζ = 1/2*": [27, 27, 43, 66, 66, 70, 90, 90, 105, 105, 108, 122, 128, 140, 141, 141, 158, 158, 215, 262, 265, 278, 293, 306, 308, 308, 338, 338, 811, 833, 868, 876, 876, 891, 891, 900], "ζ = 1": [44, 44, 56, 56, 70, 70, 89, 89, 106, 106, 108, 108, 130, 130, 139, 139, 159, 159, 244, 244, 271, 271, 299, 299, 307, 307, 339, 339, 821, 821, 874, 874, 884, 884, 893, 893]}}, "density_of_states": {"bin_width_cm-1": 50, "percent_of_modes": [4, 19, 22, 5, 4, 12, 12, 0, 0, 0, 0, 0, 0, 0, 0, 0, 7, 12, 3]}, "mean_frequency_cm-1": 324, "mean_frequency_by_element_cm-1": {"K": 120, "Ru": 249, "O": 394}, "debye_temperature_of_the_mean_frequency_K": 622, "widest_gap_cm-1": 468, "branch_groups": [{"branches": 18, "range_cm-1": [0, 160], "kinetic_energy_percent": {"O": 45, "K": 33, "Ru": 22}}, {"branches": 10, "range_cm-1": [200, 339], "kinetic_energy_percent": {"O": 89, "Ru": 10}}, {"branches": 8, "range_cm-1": [807, 924], "kinetic_energy_percent": {"O": 87, "Ru": 13}}], "zero_point_energy_meV_per_atom": 60.3, "vibrational_free_energy_meV_per_atom": {"50 K": 60, "100 K": 56, "200 K": 39, "298 K": 14, "600 K": -99, "1000 K": -305}, "vibrational_entropy_J_per_K_mol_atoms": {"50 K": 3.9, "100 K": 10.5, "200 K": 20.8, "298 K": 28.1, "600 K": 43.1, "1000 K": 55.2}, "isochoric_heat_capacity_J_per_K_mol_atoms": {"50 K": 6.7, "100 K": 12.3, "200 K": 17.2, "298 K": 19.6, "600 K": 23.0, "1000 K": 24.2}, "isochoric_specific_heat_at_298_K_J_per_g_K": 0.576, "mean_on_site_force_constant_N_per_m": {"K": 36, "Ru": 918, "O": 238}, "rms_displacement_along_one_axis_at_298_K_Å": {"K": 0.144, "Ru": 0.126, "O": 0.163}, "rms_displacement_along_one_axis_at_0_K_Å": {"K": 0.063, "Ru": 0.044, "O": 0.075}, "rms_displacement_by_axis_at_298_K_Å": {"K": {"c": 0.137, "perpendicular to c": 0.147}, "Ru": {"c": 0.13, "perpendicular to c": 0.124}, "O": {"c": 0.161, "perpendicular to c": 0.164}}}, "ground_state": {"method": "r²SCAN", "program": "dft", "energy_above_hull_meV_per_atom": 0, "magnetic_order": "antiferromagnetic"}, "notes_on_the_results": {"notes": ["With so small a gap the electrons are smeared by 0.15 eV, as a metal's are, which can put some of them across it.", "The band gap in r²SCAN is too small for Born charges, so the LO–TO splitting is left out near Γ, and the top of each band of modes may be too low. So may the highest frequency, and any gap between the bands may be too wide or not be real.", "The zone's boundary is listed only where a wave doubles the cell. The softest mode there has 48% of its kinetic energy on Ru, 38% on O and 14% on K, and moves the atoms mostly perpendicular to c. O moves furthest.", "The forces are those of its calculated antiferromagnetic order at 0 K.", "The remaining notes are on the crystal's structure and ground state.", "Without a U, the gap in r²SCAN of a compound with moments on an open d shell can be several times too narrow.", "The ground state leaves out spin–orbit coupling, which is strong on Ru, and can change or remove the moments, and with them the order and any gap."]}, "run_times": {"this_property": ["r²SCAN single point, 49 runs (spin-polarised): from 16 s (12 atoms, 288 k-points) to 2.5 min (24 atoms, 300 k-points) on 16 vCPUs (AMD EPYC), summing to 54 min.", "phonopy, phonon spectrum and thermal properties from given force constants (12 atoms): 2 s on 4 vCPUs (AMD EPYC).", "phonopy, phonon density of states from given force constants (12 atoms): 2 s on 4 vCPUs (AMD EPYC).", "phonopy, phonon dispersion from given force constants (12 atoms): 2 s on 4 vCPUs (AMD EPYC).", "Together these used 14 vCPU-hours."]}}